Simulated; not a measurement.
{"formula": "TeO2", "space_group": "P4_12_12", "property": "point defect", "of": {"defect": "interstitial Li"}, "method": {"name": "HSE06 supercell at one k-point, with the atoms relaxed from where r²SCAN left them after a search in PBEsol, and corrected for its size, with r²SCAN's changes of energy in a larger supercell of 96 atoms", "program": "VASP 6.6.1, with our DFT code for the band gap and the permittivities, and pydefect 0.10.1 for the correction", "known_error": "This sort of defect wasn't checked systematically, but donors' levels deeper than 0.1 eV were 0.3 eV from measured ones on average, and anion vacancies' 0.5 eV; those tests had no larger supercell and no relaxation in the hybrid."}, "notes": ["Charges from +1 to −1 were calculated, in a supercell of 48 atoms whose images lie 9.7 Å apart. There, at one mean-value k-point, away from Γ, VASP relaxed ten defect structures with PBEsol, and then, with r²SCAN, the best at each charge that the defect held. A relaxation stops, often at its first step in the second functional, once it is predicted to gain under 4 meV more in the first or 8 meV in the second, and that gain is counted. One that runs out of steps may have up to 50 meV left. The size correction (after Kumagai and Oba) uses a static permittivity of 20 to 24 by axis.", "Only the nearest neighbours are listed, so longer bonds may be left out.", "The remaining notes are on the crystal's structure and ground state.", "The gap in r²SCAN is typically 20 to 30% too narrow, by our tests."], "caution": "Some of these results are doubtful; see the notes after them.", "values": {"host_band_gap_eV": 4.16, "stable_charges": null, "transition_levels": null}, "structure": {"cell": {"a": 4.845, "c": 7.704}, "sites": [["Te", "4a", 0.0299, 0.0299, 0], ["O", "8b", 0.1388, 0.262, 0.184]], "relaxed_in": "r²SCAN", "starting_structure": "a measured one from the Crystallography Open Database"}, "ground_state": {"method": "r²SCAN", "program": "our DFT code", "energy_above_hull_meV_per_atom": 0, "magnetic_order": "none"}, "notes_on_the_results": {"notes": ["VASP then relaxed the perfect cell and four of the defect's structures in HSE06, on the same lattice. The perfect cell's atoms moved by up to 0.02 Å, which gained 0.11 eV, and the defect's structures were given the same moves beforehand. The valence-band top is the perfect cell's highest level, moved by r²SCAN's step from its k-point to the true top, and the gap of 4.2 eV is HSE06's by our DFT code. These values leave out spin–orbit coupling, which narrows the ground state's gap by 0.09 eV.", "The study in r²SCAN has these doubts. At a charge of 0 the electron is loosely trapped. In our tests such ones came out up to 1.1 eV deeper than in HSE06, so that charge's energy and levels aren't settled. A charge more negative than 0 would be unusual for this defect, and isn't counted. Its last electrons may be trapped on the host's atoms beside it. Whether a charge more negative than 0 is stable isn't known, since that turns on an energy that this method can't give. The hybrid started only from its structures, so a level beside a charge of −1 isn't settled here either.", "With r²SCAN, VASP also relaxed the states that are stable or nearly so in a larger supercell, of 96 atoms whose images lie 12.4 Å apart, and corrected them likewise. That changed their energies by −0.01 eV at +1, −0.02 eV at 0 and +0.07 eV at −1. HSE06 wasn't run in that cell, and its energies at those charges are given the same changes.", "As the Fermi level rises through the gap, the defect's charge seems to go from +1 to −1. (+1/−1) isn't settled: at a charge of 0, the study in r²SCAN, with self-interaction taken out, traps its electron, and the hybrid binds it less than that study does, and by under 0.6 eV if at all, starting from a structure from that study. Whatever that state's energy, the charges +1 and −1 cross 3.38 eV above the valence-band top and 0.78 eV below the conduction-band bottom, so the donor level is at least that deep. The charge of −1 may not be stable at all, since the state at a charge of 0 may lie lower.", "Counting from the valence-band top, the study from r²SCAN's energies, in the same gap, has (+1/0) at 3.30 eV; (0/−1) unsettled at 3.37 eV. That study's energy at a charge of 0 isn't plain r²SCAN's, whose self-interaction tends to spread a carrier. The trapped electron's energy is taken from its orbital, as calculated in the same structure without that carrier. Not all of that study's levels are settled.", "At a charge of +1, it has 4 O at 1.87 to 2.08 Å. At a charge of −1, it has 4 O at 1.89 to 2.00 Å, and one O atom has moved 1.1 Å off its site.", "The defect's own relaxation in HSE06 gained 0.01 eV at +1 and 0.03 eV at −1. With self-interaction taken out, the study in r²SCAN traps an electron 0.86 eV from the conduction-band bottom, at a charge of 0. Methods can differ by half an eV or more on such a carrier, even on one structure.", "These further numbers aren't settled. A state at a charge of 0 isn't counted, since a carrier is bound less than in r²SCAN with its self-interaction taken out. If it is counted, then by HSE06's own states, at +1, 0 and −1, the metastable (+1/0) lies 0.44 eV below the conduction-band bottom.", "HSE06 often makes so wide a gap too narrow, by a few tenths of an eV or, in the widest, by over 2 eV, so levels may lie further from one edge or both than is given, and one just inside the true gap may be missed.", "Another form of this crystal is 1 meV per atom lower, so this one may be unstable to a distortion that this supercell can't hold."]}, "run_times": {"this_property": ["Our DFT code, r²SCAN single point (12 atoms, 75 k-points): 4 s on 4 vCPUs (AMD EPYC).", "Our DFT code, HSE06 single point with band energies (12 atoms, 32 k-points, bands at 2 k-points): 31 s on 16 vCPUs (Intel Xeon).", "Our DFT code, r²SCAN single point with band energies (12 atoms, 108 k-points, bands at 4 k-points): 9 s on 4 vCPUs (Intel Xeon).", "Our DFT code, r²SCAN DFPT Γ-point phonons, permittivity and Born charges with their ground state (12 atoms, 75 k-points, 75-point k-mesh for the density and further k-points of its own for the field's response): 18 s on 16 vCPUs (AMD EPYC).", "pydefect, finite-size charge corrections, 22 runs: 2 to 3 s each on 4 vCPUs (AMD EPYC), summing to 50 s.", "Its runs, timed or not, include those on the perfect crystal, and the semilocal search for the defect's structures."]}}